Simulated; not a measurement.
{"formula": "TiP2S6", "space_group": "P4_2/m", "property": "electric field gradients and quadrupole couplings", "method": {"name": "r²SCAN", "program": "dft", "known_error": "In our tests on 74 crystals, 83 quadrupole couplings of various elements lay typically 10% from the measured ones, and within 25% four times in five, though small ones can be far off."}, "notes": ["The gradients are for atoms at rest. Vzz is the tensor's principal value of largest size. A coupling is the size of eQVzz/h, for the isotope's tabulated quadrupole moment Q (Stone, IAEA, INDC(NDS)-0833, 2021). A site's number counts its element's sites in the structure's order.", "The remaining notes are on the crystal's structure and ground state.", "The gap in r²SCAN is typically 20 to 30% too narrow, by our tests."], "values": {"sites": {"Ti": {"Vzz_1e21_V_per_m2": 4.54, "asymmetry": 0.0, "Vzz_axis": "along c", "isotope": "49Ti", "quadrupole_coupling_size_MHz": 27.1, "highest_NQR_line_MHz": 5.81}, "P": {"Vzz_1e21_V_per_m2": 0.88, "asymmetry": 0.44}, "S1": {"Vzz_1e21_V_per_m2": 13.8, "asymmetry": 0.51, "isotope": "33S", "quadrupole_coupling_size_MHz": 23.1, "highest_NQR_line_MHz": 12.1}, "S2": {"Vzz_1e21_V_per_m2": 16.0, "asymmetry": 0.46, "isotope": "33S", "quadrupole_coupling_size_MHz": 26.9, "highest_NQR_line_MHz": 13.9}}}, "structure": {"cell": {"a": 6.692, "c": 9.402}, "sites": [["Ti", "2e", 0, 0, 0.25], ["P", "4j", 0.051, 0.3391, 0], ["S", "4j", 0.1868, 0.8473, 0], ["S", "8k", 0.201, 0.2962, 0.1834]], "relaxed_in": "r²SCAN", "starting_structure": "a guess, made by putting other elements into another crystal's structure, and relaxing or resizing it with learned potentials"}, "ground_state": {"method": "r²SCAN", "program": "dft", "energy_above_hull_meV_per_atom": 81, "magnetic_order": "none"}, "notes_on_the_results": {"notes": ["The remaining notes are on the crystal's structure and ground state.", "The crystal lies 81 meV per atom above another structure of this formula, a measured one (COD 1528603) in space group Fdd2."]}, "run_times": {"this_property": ["r²SCAN single point with electric field gradients (18 atoms, 96 k-points): 18 s on 4 vCPUs (Intel Xeon)."]}}